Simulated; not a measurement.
{"formula": "KMo3S3", "space_group": "P6_3/m", "property": "orbital make-up of the electronic states", "method": {"name": "r²SCAN+rVV10, with Löwdin's projections of the states", "program": "our DFT code", "known_error": "In our tests on 61 crystals, our DFT code and VASP agreed within 0.05 eV on a centre and 1 point on a share nine times in ten, but another choice of orbitals often changes a share by 10 to 60% of itself, and typically moves a centre by 0.1 eV, or by 0.3 for an early metal's d and 0.7 for a metal's p."}, "notes": ["Our DFT code projects the states on free atoms' orbitals, made orthogonal by Löwdin's method, and our own script averages over energy, so counts and shares are approximate.", "A shell's centre is the mean energy of the middle 80% of its filled states, over all its element's atoms, and its marks are the means around their 10% and 90% points. Its count includes its share of the bonds, so a formally empty shell has one too.", "Energies are from the Fermi level, and states are counted down to −17 eV. A shell may have gaps between its marks, so its centre is a mean and needn't be a level. Weight in a distant band can pull a mark far out, and the centre too.", "Densities of states are of both spins, and are converged to about 5%, except beside narrow peaks and in dips. Those at the Fermi level are averaged over about 0.1 eV, so beside a steep edge they take in its tail.", "The empty d shell of K isn't projected on, though those of Ca, Sr and Ba are. So the other atoms' figures take in part of that weight, and can read up to about a fifth higher than they would beside one of those three.", "The rest of the states lies in shells that aren't named, such as most elements' outer s, or in no orbital, as between the atoms. Most metals' empty p shells aren't projected on, so their neighbours' counts and shares take in part of that weight."], "caution": "The crystal's structure or ground state is in some doubt; see the notes after the results.", "values": {"filled_shells": {"K 3p": {"electrons_per_atom": 6.0, "centre_eV": -14.99, "lower_mark_eV": -15.2, "upper_mark_eV": -14.5}, "Mo 4d": {"electrons_per_atom": 5.1, "centre_eV": -3.42, "lower_mark_eV": -6.8, "upper_mark_eV": -1.6}, "S 3p": {"electrons_per_atom": 4.7, "centre_eV": -4.49, "lower_mark_eV": -6.2, "upper_mark_eV": -2.1}}, "states_at_the_fermi_level_per_eV_per_atom": 0.007, "mean_states_per_eV_per_atom_in_ranges_from_the_fermi_level": {"−1.5 to 0 eV": 0.13, "−0.3 to 0 eV": 0.018, "0 to 0.3 eV": 0.018, "0 to 1.5 eV": 0.56}, "shares_at_the_fermi_level_percent": {"Mo 4d": 87, "S 3p": 11, "the rest": 2}, "states_at_the_fermi_level_per_eV_per_atom_of_its_element": {"Mo 4d": 0.014, "S 3p": 0.002}}, "structure": {"cell": {"a": 8.71, "c": 4.409}, "sites": [["K", "2c", "1/3", "2/3", 0.25], ["Mo", "6h", 0.1559, -0.0327, 0.25], ["S", "6h", -0.0643, 0.6418, 0.25]], "relaxed_in": "r²SCAN+rVV10", "starting_structure": "a calculated one from the Materials Project"}, "ground_state": {"method": "r²SCAN+rVV10", "program": "our DFT code", "energy_above_hull_meV_per_atom": 0, "magnetic_order": "none"}, "notes_on_the_results": {"notes": ["Within 1.5 eV of the Fermi level the density of states, per eV and atom and averaged over about 0.1 eV, is highest (1.26) at +1.15 eV. It stays above half of that from +0.78 to +1.33 eV. Unaveraged, it is under 0.002, as in a gap or a very light band, from about −0.28 to +0.23 eV.", "The remaining notes are on the crystal's structure and ground state.", "The crystal's relaxation moved far from the starting structure.", "The ground state's bands, in r²SCAN+rVV10, touch or overlap only slightly, and that functional can close a real gap."]}, "run_times": {"this_property": ["Our DFT code, r²SCAN+rVV10 single point with density of states (14 atoms, 112 k-points, 1,215-point k-mesh for the density of states): 19 s on 16 vCPUs (AMD EPYC)."]}}